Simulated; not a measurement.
{"material": "amorphous Ge₂₆Se₅₆S₁₈", "family": "selector and phase-change alloys", "design": {"base": "Se", "second": "S", "second_percent": 18, "third": "Ge", "third_percent": 26, "fourth": null, "fourth_percent": 0}, "nominal_atomic_percent": {"Ge": 26.0, "S": 18.0, "Se": 56.0}, "method": "One cell of this glass, which learned potentials quenched from the melt and DFT then relaxed. One cell's values scatter about the glass's. The melts were cooled under a load, which was chosen to bring six trial glasses near their measured densities. So fast a quench leaves more disorder than a real glass has, and the composition may really crystallise or unmix. VASP then calculated the cells in r²SCAN+rVV10 at one k-point, without spin. A cell counts as relaxed if no force is over 0.15 eV/Å. A learned potential proposes how the ions follow a strain or a field, and directions in which it slides are pinned. That can leave one cell's modulus a fifth too high. The moduli are Voigt's averages, an upper bound. Neighbours are counted within 0.4 Å of the sum of their covalent radii but not across four-membered rings, and their means are over the atoms. The mean bond length averages each kind of bond's median. The formation energy is from the elements' crystals and molecules, whose runs had their own cutoff and k-meshes, with no correction. The electrons' responses are plain r²SCAN's. The spectrum is of independent electrons on a finer mesh, with the empty bands raised by HSE06's shift. Tauc's line is fitted where α is 100,000 to 400,000 per cm. The index is at 1550 nm, from that spectrum alone. The index leaves out the defects' absorption, below the Tauc gap or under 0.25 eV in r²SCAN. A nearly gapless cell's index can be a fifth from the others'.", "check_against_measurements": {"summary": "Against measurements on chalcogenide films and glasses, this method's mean error, and its root-mean-square error in a change, were: density 3% low and 4% (32 cases, and 1 with no value); Young's modulus 14% low and 20% (32 cases); index 7% high and 11% (18 cases); dielectric constant κ 4% high and 24% (8 cases, and 2 with no value); Tauc gap 22% low and 29% (27 cases). Over amorphous materials of all sorts, they were 1% high and 2% for 50 bond lengths, and 1% high and 13% for 53 coordination numbers. Between like materials the Tauc gap did no better than predicting no change. There were too few cases to judge dielectric constant κ. No formation energy or thermal conductivity was compared.", "properties": {"density": {"bar": "met", "least_change_taken_as_resolved": "10%"}, "Young's modulus": {"bar": "missed, with an error in a change of 20%, against a bar of 13% and 44% for predicting no change", "least_change_taken_as_resolved": "22%"}, "refractive index": {"bar": "missed, with an error in a change of 11%, against a bar of 3.5% and 22% for predicting no change", "least_change_taken_as_resolved": "13%"}, "mean bond length": {"bar": "missed, with an error in a change of 2.7% among films, against a bar of 2% and 22% for predicting no change", "least_change_taken_as_resolved": "4%"}, "mean coordination number": {"bar": "missed, with an error in a change of 13% (15% among films), against a bar of 10% and 69% for predicting no change", "least_change_taken_as_resolved": "17%"}}, "failed": {"Tauc gap, between like materials": "an error in a change of 29%, against a bar of 9% and 24% for predicting no change"}}, "atoms_in_the_cell": {"Ge": 26, "S": 18, "Se": 56}, "density_g_per_cm3": 3.866, "youngs_modulus_gpa": 12.81, "mean_coordination": 2.52, "mean_bond_length_angstrom": 2.338, "formation_energy_ev_per_atom": -0.167, "bulk_modulus_gpa": 11.729, "shear_modulus_gpa": 4.86, "failures": [], "structure_from_the_learned_potential": {"cubic_cell_side_angstrom": 14.4, "positions_angstrom": {"Ge": [[0.423, 12.19, 2.827], [5.129, 12.59, 9.978], [5.288, 11.635, 4.081], [13.656, 2.613, 7.4], [13.274, 7.026, 10.388], [6.975, 5.942, 8.655], [12.655, 13.138, 10.61], [4.316, 6.759, 12.829], [8.518, 10.992, 2.687], [2.357, 9.431, 3.774], [3.443, 14.11, 3.62], [4.36, 0.878, 10.978], [1.901, 1.666, 13.417], [11.895, 7.644, 7.308], [3.514, 2.737, 2.105], [11.615, 12.291, 2.926], [11.703, 0.392, 7.674], [4.353, 6.248, 7.234], [6.938, 8.415, 0.525], [7.998, 6.465, 12.038], [12.564, 5.268, 4.892], [10.408, 2.902, 0.272], [13.27, 9.769, 9.568], [0.999, 7.033, 13.22], [10.288, 14.129, 12.888], [7.748, 0.066, 11.301]], "S": [[9.767, 1.028, 11.144], [0.273, 8.127, 9.026], [13.174, 12.037, 1.337], [11.527, 12.322, 12.353], [0.864, 3.685, 8.515], [2.93, 4.985, 5.996], [9.667, 12.765, 1.987], [12.393, 8.819, 11.418], [11.785, 9.805, 7.879], [4.493, 10.467, 9.865], [1.95, 10.785, 2.065], [2.669, 5.801, 14.034], [4.882, 5.262, 9.173], [13.9, 0.399, 7.176], [4.102, 1.824, 4.041], [6.385, 1.817, 11.114], [10.5, 5.112, 5.765], [11.181, 13.056, 8.94]], "Se": [[4.847, 8.774, 13.928], [0.69, 14.118, 12.822], [11.721, 2.528, 8.762], [9.952, 9.141, 2.676], [7.259, 6.865, 2.356], [6.07, 5.199, 12.615], [8.815, 3.344, 3.559], [1.268, 3.495, 2.279], [11.022, 3.252, 2.631], [0.42, 3.234, 0.085], [11.653, 6.013, 9.032], [10.067, 0.324, 5.954], [8.864, 8.042, 13.559], [14.338, 5.47, 11.761], [12.421, 5.534, 2.501], [13.719, 7.075, 5.847], [4.009, 14.35, 8.821], [7.544, 11.51, 4.815], [5.042, 9.793, 7.789], [6.552, 6.586, 6.408], [4.718, 9.326, 3.991], [12.421, 13.949, 4.304], [4.926, 12.968, 2.149], [11.48, 10.228, 4.147], [3.814, 1.158, 0.341], [13.992, 7.724, 2.472], [13.755, 8.192, 0.139], [11.599, 0.862, 0.088], [1.864, 7.214, 2.922], [7.479, 12.716, 9.707], [2.592, 3.201, 7.23], [5.127, 4.264, 1.352], [13.549, 3.143, 5.088], [7.445, 2.972, 6.887], [8.537, 4.189, 8.644], [5.139, 6.096, 2.89], [7.962, 1.67, 2.176], [14.032, 11.83, 5.054], [3.858, 12.82, 5.566], [3.243, 8.374, 7.359], [8.059, 2.83, 0.135], [0.072, 11.727, 10.002], [1.968, 8.871, 12.091], [3.291, 7.4, 10.793], [7.739, 7.702, 10.022], [9.982, 7.254, 5.938], [6.95, 10.748, 0.977], [4.483, 13.221, 12.193], [1.219, 0.019, 2.889], [13.73, 0.795, 11.135], [9.439, 4.541, 11.756], [8.083, 13.473, 13.437], [11.171, 4.716, 13.342], [8.115, 0.819, 7.353], [2.837, 2.635, 11.449], [1.167, 9.978, 5.712]]}}, "structure_relaxed_by_dft": {"cubic_cell_side_angstrom": 14.355, "positions_angstrom": {"Ge": [[0.403, 12.172, 2.853], [5.046, 12.551, 9.902], [5.29, 11.606, 4.071], [13.629, 2.636, 7.408], [13.276, 7.007, 10.34], [6.986, 5.941, 8.646], [12.664, 13.113, 10.563], [4.277, 6.705, 12.789], [8.473, 10.946, 2.652], [2.338, 9.433, 3.815], [3.432, 14.086, 3.637], [4.31, 0.911, 10.927], [1.885, 1.672, 13.423], [11.879, 7.629, 7.235], [3.504, 2.758, 2.143], [11.563, 12.274, 2.873], [11.693, 0.391, 7.615], [4.36, 6.175, 7.203], [6.904, 8.362, 0.55], [7.963, 6.434, 12.006], [12.525, 5.209, 4.858], [10.346, 2.85, 0.241], [13.272, 9.751, 9.498], [0.99, 6.989, 13.185], [10.248, 14.06, 12.804], [7.696, 0.08, 11.204]], "S": [[9.732, 1.021, 11.06], [0.326, 8.101, 8.962], [13.155, 12.024, 1.301], [11.542, 12.272, 12.31], [0.887, 3.717, 8.516], [2.949, 4.905, 5.961], [9.616, 12.72, 1.902], [12.385, 8.812, 11.352], [11.809, 9.801, 7.779], [4.4, 10.423, 9.791], [1.941, 10.771, 2.09], [2.643, 5.745, 14.028], [4.895, 5.2, 9.152], [13.913, 0.417, 7.174], [4.072, 1.849, 4.097], [6.35, 1.854, 11.032], [10.47, 5.054, 5.783], [11.159, 13.034, 8.921]], "Se": [[4.785, 8.692, 13.953], [0.659, 14.082, 12.831], [11.664, 2.518, 8.728], [9.923, 9.113, 2.603], [7.24, 6.903, 2.449], [6.049, 5.156, 12.592], [8.767, 3.345, 3.584], [1.257, 3.52, 2.29], [10.989, 3.177, 2.641], [0.368, 3.203, 0.123], [11.655, 6.001, 8.969], [10.025, 0.293, 5.92], [8.839, 7.994, 13.54], [14.266, 5.419, 11.723], [12.285, 5.374, 2.452], [13.69, 7.046, 5.753], [3.936, 14.345, 8.765], [7.552, 11.494, 4.796], [5.047, 9.715, 7.755], [6.56, 6.558, 6.39], [4.709, 9.303, 3.994], [12.335, 13.974, 4.225], [4.933, 12.975, 2.151], [11.499, 10.19, 4.071], [3.804, 1.179, 0.379], [13.94, 7.684, 2.481], [13.822, 8.266, 0.174], [11.555, 0.818, 0.075], [1.837, 7.212, 2.983], [7.398, 12.653, 9.627], [2.609, 3.165, 7.262], [5.126, 4.281, 1.405], [13.581, 3.121, 5.087], [7.411, 2.974, 6.936], [8.58, 4.217, 8.634], [5.111, 6.124, 2.927], [7.931, 1.659, 2.224], [13.93, 11.822, 5.068], [3.845, 12.766, 5.566], [3.247, 8.298, 7.267], [7.994, 2.778, 0.155], [0.123, 11.711, 9.932], [1.957, 8.821, 12.031], [3.298, 7.353, 10.732], [7.692, 7.717, 10.022], [9.947, 7.2, 5.9], [6.884, 10.704, 0.949], [4.459, 13.201, 12.138], [1.197, 0.047, 2.94], [13.735, 0.823, 11.085], [9.419, 4.516, 11.67], [8.028, 13.399, 13.32], [11.11, 4.689, 13.314], [8.115, 0.815, 7.372], [2.799, 2.673, 11.459], [1.14, 9.982, 5.745]]}}, "run_times": ["melt and quench on a learned NEP in LAMMPS, and an anneal on PET-MAD-S 1.6, 6 runs (100 atoms): 923 to 1,326 s each on 4 vCPUs (AMD EPYC).", "r²SCAN+rVV10 relaxation in VASP, 6 runs (100 atoms): 472 to 1,342 s each on 16 vCPUs (AMD EPYC, Intel Xeon).", "r²SCAN response to a field in VASP, 4 runs (100 atoms): 1,798 to 3,362 s each on 16 vCPUs (AMD EPYC).", "r²SCAN+rVV10 force constants in VASP, 4 runs (100 atoms): 703 to 789 s each on 16 vCPUs (AMD EPYC, Intel Xeon).", "r²SCAN+rVV10 elastic constants in VASP, 6 runs (100 atoms): 1,099 to 2,367 s each on 16 vCPUs (AMD EPYC, Intel Xeon).", "HSE06 levels in VASP, 4 runs (100 atoms): 180 to 263 s each on 16 vCPUs (AMD EPYC).", "r²SCAN optical spectrum in VASP, 4 runs (100 atoms): 583 to 1,113 s each on 16 vCPUs (AMD EPYC, Intel Xeon)."]}